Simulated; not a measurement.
{"formula": "Rb2Na2ThS4", "space_group": "C2/m", "property": "refractive index and optical absorption", "method": {"name": "r²SCAN+rVV10 by independent particles, moved to HSE06's gap, without excitons, local fields, phonons or spin–orbit coupling", "program": "dft", "known_error": "In our tests on 54 crystals with direct gaps over 1.2 eV, it missed the refractive index measured below the gap by 3% on average, while Abbe numbers were about a quarter too high, and absorption near the edge was often only half the measured."}, "notes": ["The onsets share the error of HSE06's gap. In our tests on 150 semiconductors to which it gave 1 to 4 eV, HSE06 missed the measured gap by 0.3 eV on average, and was up to about 1 eV too narrow in ionic ones.", "The remaining notes are on the crystal's structure and ground state.", "The gap in r²SCAN+rVV10 is typically 20 to 30% too narrow, by our tests."], "values": {"refractive_index_at_long_wavelengths": 2.04, "electronic_permittivity": 4.14, "refractive_index_at_589_nm": 2.12, "refractive_index_at_589_nm_by_polarisation": {"at 8° from c": 2.06, "nearly perpendicular to the bc plane": 2.14, "along b": 2.16}, "birefringence_at_long_wavelengths": 0.082, "birefringence_at_589_nm": 0.104, "abbe_number": 16, "onset_of_direct_absorption_at_1_per_μm_eV": 3.85, "onset_above_band_gap_eV": 0.27, "onset_of_direct_absorption_at_10_per_μm_eV": 4.19, "direct_absorption_at_589_nm_per_μm": 0, "efficiency_of_an_ideal_solar_cell_0.5_μm_thick_by_direct_absorption_percent": 0.3}, "structure": {"cell": {"a": 15.906, "b": 4.315, "c": 7.858, "beta": 111.64}, "sites": [["Rb", "4i", 0.1383, 0, 0.5558], ["Na", "4i", 0.3185, 0, 0.0235], ["Th", "2a", 0, 0, 0], ["S", "4i", 0.1887, 0, 0.1773], ["S", "4i", 0.4929, 0, 0.2315]], "relaxed_in": "r²SCAN+rVV10", "starting_structure": "a calculated one from the Alexandria database"}, "ground_state": {"method": "r²SCAN+rVV10", "program": "dft", "energy_above_hull_meV_per_atom": 59, "magnetic_order": "none"}, "notes_on_the_results": {"notes": ["Every transition is moved up by 0.50 eV, which makes the least direct gap 3.58 eV, as in HSE06. That is also its band gap.", "The transition across r²SCAN+rVV10's least direct gap, at Γ, is weak: its Kane energy 2|p|²/m is 0.10 eV, as a mean over polarisations. The first transition at that point whose mean Kane energy is 1 eV or more lies 0.59 eV higher.", "Some polarisation reaches 1 per μm at 3.83 eV, and at 4.35 eV all of them do, a spread of 0.52 eV. The first polarisation lies at 8° from c and the last nearly perpendicular to the bc plane, 88° apart.", "Up to 11 eV, the mean ε₂, smoothed by 0.1 eV, has peaks of 6.7 at 5.3 eV and 5.7 at 6.7 eV."]}, "run_times": {"this_property": ["HSE06 single point with band energies (9 atoms, 30 k-points, bands at 6 k-points): 25 s on 16 vCPUs (Intel Xeon).", "r²SCAN+rVV10 single point with independent-particle optics (9 atoms, 80 k-points, 93 bands, k·p interpolation between the k-points): 73 s on 4 vCPUs (Intel Xeon).", "r²SCAN+rVV10 single point with independent-particle optics (9 atoms, 80 k-points, 1 k-point for the optics, 32 empty bands): 42 s on 4 vCPUs (Intel Xeon).", "Together these used 14 vCPU-minutes."]}}